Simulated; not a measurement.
{"formula": "Y3CrPt12", "space_group": "P4/mmm", "property": "relaxed structure and formation energy", "method": {"name": "r²SCAN", "program": "our DFT code", "known_error": "On magnetic metals in our tests, it missed measured formation enthalpies by 0.08 eV per atom and volumes by 2% on average. Its competing phases and elements may have used any of our builds. Put on one zero, their energies agreed within 0.13 meV per atom in nine of ten, but about one magnetic run in fifty ended in another state."}, "notes": ["A learned potential took the relaxation's first steps, and DFT finished it. No distortion of lower symmetry was looked for, except any that an order of spins or orbitals brings, so the crystal may be unstable against one.", "The values with spin–orbit coupling rest on a further run, with no atom moved and the spins started along c. All the others leave it out. In our tests on six compounds, our DFT code and VASP differed by 0.01 eV per atom on average in the coupling's effect on the formation energy.", "The hull is built from a list of measured and predicted phases of these elements, in the same method. Most of those were relaxed by a learned potential and then loosely by DFT, which in a few left the potential's cell as it was.", "In our tests the cohesive energies of 22 transition metals missed by 0.4 eV per atom on average, and a compound carries its elements' errors in proportion.", "The states at the Fermi level are averaged over about 0.1 eV.", "A label such as Y1 counts that element's sites, in the structure's order.", "Our list of phases has no other structure of this formula, so none was compared.", "r²SCAN puts the magnetic metals Cr, Fe and Co too low in energy beside many of their compounds, so one that has been made can seem unstable, most of all where that element is among its competing phases. In our tests, the formation energies of CoSb, Co₂P, Zr₂Co, HfCo₂, FeGe, FeSi and Cr₃Si lay about 0.1 to 0.2 eV per atom above measured ones, but those of Pt's alloys with Cr or Fe (CrPt₃, FePt, FePt₃ and Fe₃Pt) lay about as far below.", "r²SCAN can give a metal moments that are too large, or that the real one lacks, and can choose the wrong order."], "caution": "Some of these results are doubtful; see the notes after them.", "values": {"formation_energy_eV_per_atom": -0.855, "energy_above_hull_meV_per_atom": 22, "cohesive_energy_eV_per_atom": 6.11, "band_gap_eV": 0.0, "states_at_fermi_level_per_eV_per_atom": 0.84, "unenhanced_sommerfeld_coefficient_mJ_per_K2_per_mol_of_atoms": 1.98, "density_g_per_cm3": 16.6, "volume_Å3_per_atom": 16.63, "magnetic_order": "antiferromagnetic", "kind_of_order_is_decided_in_this_method": true, "net_moment_μB_per_formula_unit": 0.0, "formation_energy_with_spin_orbit_eV_per_atom": -0.817, "band_gap_with_spin_orbit_eV": 0.0, "states_at_fermi_level_with_spin_orbit_per_eV_per_atom": 0.85, "dimensions_of_bonding": 3, "is_polar": false, "nearest_neighbours_Å": {"Cr–Pt": 2.74, "Pt–Pt": 2.74, "Y–Pt": 2.87}, "neighbours": {"Y1 and Y2": "12 Pt at 2.87 to 2.93 Å [cuboctahedron]", "Cr": "12 Pt (8 at 2.74 and 4 at 2.87 Å) [cuboctahedron]", "Pt1 and Pt3": "4 Y at 2.87 Å and 8 Pt at 2.90 to 2.91 Å [cuboctahedron]", "Pt2": "8 Pt at 2.74 Å and 4 Cr at 2.87 Å [cuboctahedron]", "Pt4": "8 Pt (4 at 2.87, 2 at 2.90 and 2 at 2.91 Å) and 4 Y (2 at 2.89 and 2 at 2.90 Å) [cuboctahedron]", "Pt5": "2 Cr at 2.74 Å, 8 Pt (2 at 2.74, 4 at 2.87 and 2 at 2.91 Å) and 2 Y at 2.93 Å [cuboctahedron]"}, "shortest_distances_of_other_pairs_Å": {"Y–Cr": 3.97}, "lowest_mixture_of_other_formulas": [{"formula": "YPt3", "space_group": "Pm-3m", "share_of_atoms": 0.625, "formation_energy_eV_per_atom": -1.057, "structure_is_from": "the Materials Project"}, {"formula": "CrPt2", "space_group": "I4/mmm", "share_of_atoms": 0.188, "formation_energy_eV_per_atom": -0.413, "structure_is_from": "our own calculations"}, {"formula": "YPt5", "space_group": "P6/mmm", "share_of_atoms": 0.188, "formation_energy_eV_per_atom": -0.741, "structure_is_by_analogy": true}], "energy_above_that_mixture_meV_per_atom": 22}, "structure": {"cell": {"a": 4.053, "c": 16.193}, "sites": [["Y", "1a", 0, 0, 0], ["Y", "2g", 0, 0, 0.255], ["Cr", "1b", 0, 0, 0.5], ["Pt", "1c", 0.5, 0.5, 0], ["Pt", "1d", 0.5, 0.5, 0.5], ["Pt", "2h", 0.5, 0.5, 0.257], ["Pt", "4i", 0, 0.5, 0.128], ["Pt", "4i", 0, 0.5, 0.3857]], "relaxed_in": "r²SCAN", "before_relaxation": {"source": "a calculated one from the Alexandria database", "space_group": "P4/mmm", "cell": {"a": 4.077, "c": 16.32}, "sites": [["Y", "1a", 0, 0, 0], ["Y", "2g", 0, 0, 0.2547], ["Cr", "1b", 0, 0, 0.5], ["Pt", "1c", 0.5, 0.5, 0], ["Pt", "1d", 0.5, 0.5, 0.5], ["Pt", "2h", 0.5, 0.5, 0.2571], ["Pt", "4i", 0, 0.5, 0.128], ["Pt", "4i", 0, 0.5, 0.3861]]}}, "notes_on_the_results": {"notes": ["The formation energy is relative to hcp Y (ferromagnetic in r²SCAN, unlike the real metal; the moments lower that metal by about 40 meV per Y atom), antiferromagnetic bcc Cr and fcc Pt.", "A non-collinear magnetic order, of which none was calculated, is likely to be lower."]}, "run_times": {"relaxation_and_ground_state": ["The learned potential PET-OMat, first guess at the structure, which DFT may not use (16 atoms): 6 s on 4 vCPUs (Intel Xeon).", "Our DFT code, r²SCAN single point (16 atoms, 32 k-points, spin-polarised): 18 s on 4 vCPUs (Intel Xeon).", "Our DFT code, r²SCAN single point, 16 runs (spin-polarised): from 7 s (16 atoms, 200 k-points, light settings) to 4.5 min (32 atoms, 400 k-points) on 16 vCPUs, summing to 23 min.", "Our DFT code, r²SCAN relaxation, 7 runs (spin-polarised): from 46 s (16 atoms, 243 k-points, 5 steps) to 9.1 min (64 atoms, 200 k-points, 4 steps) on 16 vCPUs, summing to 22 min.", "Our DFT code, r²SCAN single point with band energies (64 atoms, 200 k-points, bands at 64 k-points, spin-polarised): 5.9 min on 16 vCPUs (AMD EPYC).", "Our DFT code, r²SCAN single point with density of states (64 atoms, 20 k-points, 160-point k-mesh for the density of states, spin-polarised): 2.0 min on 16 vCPUs (AMD EPYC).", "Our DFT code, r²SCAN+SOC single point with density of states (64 atoms, 20 k-points, 160-point k-mesh for the density of states): 7.7 min on 16 vCPUs (AMD EPYC).", "Together these used 16 vCPU-hours."]}}